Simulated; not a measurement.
{"material": "amorphous SiO₂/largely crystalline HfO₂ with an oxide layer of 50% Ga and 50% Sn, at 3.6×10¹⁴ cations/cm²", "family": "thinner and thicker dipole layers between amorphous silica and largely crystalline hafnia", "design": {"dopant": "Sn", "codopant": "Ga", "share": 50, "cations": 4}, "added_cations_1e14_per_cm2": {"Ga": 1.81, "Sn": 1.81}, "method": "Learned potentials made this structure. NEP89 quenched the two films, and PET-MAD relaxed them, and then, with every mass set to 25 u, melted the middle of the stack at 5000 K, held it at 3200 K for 4.5 ps, cooled it to 1400 K in 9 ps and then to 100 K, and relaxed it. r²SCAN at 500 eV (PAW, Γ point, dipole correction) then relaxed it for up to 12 steps, towards 0.12 eV/Å. Atoms tagged 0 stayed where the potentials put them, and those tagged 2 moved as one body. The undoped stacks' and crystalline oxides' values were calculated beforehand in the DFT code, with the same PAW files. A threshold shift is the vacuum step of a blank, which is the same stack with a layer of HfO₂, less this stack's. The blank's layer has as many cations as this one. What HSE06 adds to the blank is taken from a blank with eight. No cell was tested for whether bonds still join the silica to the hafnia.", "check_against_measurements": "At this dose the method failed its check. With La, Al and Y, mean shifts from the blank were 0.165 V off, where predicting no shift gives 0.166, though the three came out in the measured order. From the stack with no layer, which wasn't the check's zero, they were 0.05 V off. The measured values were interpolated or scaled from other doses, and the other elements and quantities are unchecked at this one. No measured shift was compared for Ga. No measured shift was compared for Sn.", "limits": "There is no silicon channel, gate metal or fixed charge, and the layer was put at the interface by hand. The potentials have no explicit long-range electrostatics. PET-MAD's energies favour large dipoles more than r²SCAN's do, so it probably exaggerates differences between layers. The slab's free faces can set its gap. The melt's height is fixed by an assumed volume for each oxide, which the added thickness mostly repeats.", "note": "This is one small glass. Its step scatters from glass to glass by 0.6 to 1.2 V, depending on the layer, so only the mean of many is a prediction. A state's shares are as the DFT code divides it among the atoms, and another division would give other shares.", "zero_of_the_shifts": "The blank only adds HfO₂ to HfO₂, which should shift nothing, yet its vacuum step lies 0.21 ± 0.05 V from that of the stack with no layer, for an unknown cause. So the zero of these shifts is unsure by about that much, and those from the blank were mostly more negative than the measured ones.", "threshold_shift_of_all_cells_V": {"mean": 0.028, "standard_error": 0.079, "cells": 119, "mean_from_the_stack_with_no_layer": 0.277}, "r2SCAN": {"vacuum_step_hafnia_less_silica_eV": 0.328, "slab_gap_eV": 2.752, "highest_filled_state_shares": {"O": 0.95, "Si": 0.02, "Hf": 0.03, "Ga": 0.0, "Sn": 0.0}, "lowest_empty_state_shares": {"O": 0.55, "Si": 0.45, "Hf": 0.0, "Ga": 0.0, "Sn": 0.0}, "threshold_shift_V": -2.03, "largest_force_left_eV_per_angstrom": 0.09, "dopants": {"Ga": {"effective_coordination_number": 4.21, "oxygen_bond_angstrom": 1.884, "share_of_its_oxygens_on_Si": 0.0, "share_of_its_oxygens_on_Hf": 0.89}, "Sn": {"effective_coordination_number": 4.6, "oxygen_bond_angstrom": 2.003, "share_of_its_oxygens_on_Si": 0.3, "share_of_its_oxygens_on_Hf": 0.8}}, "Si_O_Si_bridges": 44, "oxygens_on_one_Si": 8, "O_O_bonds": 0}, "structure_from_the_learned_potentials": {"cell_angstrom": [10.5, 10.5, 28.0], "elements": "O Si Si O O Si Si O O Si O O Si O O O O O Si O O O O O O O O O Si O O Si O O O Si Si O O O Si O O O Si O O Si O O Si Si Si O Si O O O O Si O O Si Si Si O Si Si O O O O O O Hf O Hf Hf O O O O Hf Hf O Hf O O O O O O Hf Hf O O Hf Hf O O Hf O O Hf Hf O O O O Hf Hf O O Hf O O Hf O O O O O Hf O O Hf O Hf O Hf O O O O Hf O O O Hf O O O O Hf Ga O O O O Sn Sn Ga O O O", "tags": "01110100000101101000111101010101000000001111011110100011100101011101100111221122212122111222121122112212222111121121112212121211122222121122112111111111111", "positions_angstrom": [[0.079, 10.281, 7.78], [8.323, 2.647, 11.703], [8.083, 5.288, 10.82], [0.91, 3.389, 9.853], [1.404, 2.57, 7.577], [6.622, 3.155, 9.284], [5.028, 10.358, 7.145], [2.867, 2.865, 5.466], [10.083, 4.404, 7.8], [9.795, 4.608, 6.189], [2.537, 8.238, 8.549], [7.636, 2.258, 10.142], [1.362, 2.436, 5.955], [8.788, 6.666, 10.242], [4.405, 0.296, 11.039], [9.0, 10.304, 5.621], [7.647, 5.686, 12.349], [5.268, 10.115, 8.724], [1.043, 3.939, 8.376], [8.203, 4.44, 5.838], [8.762, 9.174, 9.384], [4.949, 5.943, 12.16], [1.146, 1.803, 11.85], [0.42, 8.34, 10.416], [4.459, 1.349, 6.841], [8.84, 8.814, 11.991], [0.972, 0.906, 5.565], [4.516, 8.11, 10.528], [0.024, 10.211, 6.143], [8.366, 7.702, 14.615], [4.045, 9.175, 6.612], [3.981, 1.763, 10.504], [6.815, 3.069, 7.621], [0.403, 8.743, 5.622], [2.076, 5.134, 7.982], [9.358, 0.05, 8.833], [3.682, 5.298, 8.204], [0.218, 3.483, 5.428], [10.279, 6.094, 5.739], [7.656, 1.917, 5.502], [3.985, 6.63, 11.093], [0.132, 6.293, 13.148], [9.048, 4.024, 11.015], [2.565, 1.407, 9.697], [0.621, 7.326, 6.362], [3.862, 5.621, 9.782], [3.602, 2.69, 11.78], [5.193, 9.588, 10.316], [6.623, 9.574, 11.065], [2.228, 7.192, 6.151], [9.231, 8.167, 10.594], [4.264, 2.882, 6.312], [7.805, 0.562, 6.366], [8.265, 0.832, 7.912], [1.069, 1.81, 10.24], [5.115, 2.559, 9.653], [6.858, 4.732, 9.824], [6.435, 10.212, 6.362], [4.238, 3.925, 7.57], [1.664, 5.85, 12.875], [4.31, 6.599, 7.45], [1.695, 4.441, 12.068], [3.308, 7.849, 7.16], [2.136, 2.959, 12.445], [1.036, 8.239, 8.987], [10.258, 0.922, 9.866], [7.058, 3.302, 6.05], [7.702, 9.998, 12.208], [2.523, 6.835, 11.827], [5.545, 3.432, 5.433], [0.199, 7.421, 7.946], [8.403, 0.949, 12.005], [9.591, 7.386, 18.941], [9.375, 5.465, 16.32], [4.157, 3.809, 21.046], [0.275, 3.811, 22.52], [8.518, 9.445, 15.526], [3.366, 10.444, 16.973], [5.573, 5.564, 20.563], [3.043, 5.558, 20.758], [2.717, 0.307, 22.569], [6.858, 3.272, 17.834], [6.821, 2.058, 22.146], [2.986, 5.567, 18.479], [8.294, 5.559, 20.758], [6.822, 9.057, 22.147], [1.407, 4.279, 18.51], [7.117, 5.173, 14.74], [1.722, 0.16, 18.224], [7.966, 7.307, 22.57], [5.526, 3.812, 22.518], [5.57, 2.061, 20.561], [3.132, 4.104, 15.391], [1.572, 9.056, 22.148], [2.143, 0.082, 15.399], [9.563, 3.492, 18.718], [1.572, 5.557, 22.149], [4.158, 7.309, 21.048], [10.255, 1.685, 16.861], [3.85, 5.494, 16.701], [1.572, 2.058, 22.146], [0.276, 0.311, 22.52], [1.422, 6.785, 17.975], [9.409, 3.808, 21.046], [9.408, 7.31, 21.047], [0.275, 7.313, 22.522], [0.321, 2.062, 20.563], [2.041, 2.757, 14.036], [9.576, 0.295, 18.911], [8.045, 1.689, 14.275], [5.284, 2.212, 18.401], [3.044, 9.058, 20.758], [6.927, 0.868, 18.728], [10.291, 5.651, 18.178], [7.967, 0.307, 22.569], [8.203, 2.986, 15.79], [8.974, 5.962, 14.281], [4.082, 3.772, 18.951], [2.716, 7.305, 22.571], [3.043, 2.06, 20.757], [4.445, 1.606, 16.72], [8.293, 9.059, 20.758], [0.884, 1.462, 15.176], [2.718, 3.808, 22.572], [4.445, 0.196, 18.896], [9.407, 0.309, 21.045], [4.138, 8.698, 16.542], [0.874, 2.326, 18.368], [1.954, 2.739, 16.547], [4.157, 0.309, 21.046], [5.525, 0.313, 22.519], [0.323, 5.563, 20.564], [8.294, 2.06, 20.756], [5.525, 7.312, 22.522], [0.216, 9.201, 18.431], [0.322, 9.062, 20.562], [10.052, 9.046, 16.628], [6.753, 8.69, 17.511], [6.822, 5.557, 22.148], [5.572, 9.062, 20.564], [4.19, 7.167, 18.922], [6.652, 5.916, 17.41], [7.968, 3.807, 22.571], [8.331, 1.836, 17.648], [6.145, 9.739, 18.828], [9.228, 2.882, 13.183], [7.63, 0.604, 16.177], [9.677, 0.44, 14.551], [6.841, 2.875, 12.596], [5.321, 7.269, 17.206], [6.013, 4.634, 13.176], [7.446, 4.578, 16.506], [4.711, 3.764, 14.362], [7.247, 10.145, 13.75], [2.366, 5.56, 14.307]]}, "structure_after_r2SCAN": {"cell_angstrom": [10.5, 10.5, 28.0], "elements": "O Si Si O O Si Si O O Si O O Si O O O O O Si O O O O O O O O O Si O O Si O O O Si Si O O O Si O O O Si O O Si O O Si Si Si O Si O O O O Si O O Si Si Si O Si Si O O O O O O Hf O Hf Hf O O O O Hf Hf O Hf O O O O O O Hf Hf O O Hf Hf O O Hf O O Hf Hf O O O O Hf Hf O O Hf O O Hf O O O O O Hf O O Hf O Hf O Hf O O O O Hf O O O Hf O O O O Hf Ga O O O O Sn Sn Ga O O O", "tags": "01110100000101101000111101010101000000001111011110100011100101011101100111221122212122111222121122112212222111121121112212121211122222121122112111111111111", "positions_angstrom": [[0.079, 10.281, 7.78], [8.405, 2.648, 11.691], [8.139, 5.296, 10.79], [0.915, 3.375, 9.841], [1.404, 2.57, 7.577], [6.672, 3.16, 9.285], [5.028, 10.358, 7.145], [2.867, 2.865, 5.466], [10.083, 4.404, 7.8], [9.795, 4.608, 6.189], [2.537, 8.238, 8.549], [7.732, 2.289, 10.101], [1.362, 2.436, 5.955], [8.84, 6.672, 10.202], [4.424, 0.338, 11.041], [9.0, 10.304, 5.621], [7.676, 5.751, 12.281], [5.268, 10.115, 8.724], [1.043, 3.939, 8.376], [8.203, 4.44, 5.838], [8.779, 9.172, 9.385], [4.982, 6.017, 12.105], [1.201, 1.808, 11.824], [0.424, 8.312, 10.451], [4.459, 1.349, 6.841], [8.806, 8.831, 11.992], [0.972, 0.906, 5.565], [4.456, 8.149, 10.5], [0.024, 10.211, 6.143], [8.259, 7.928, 14.496], [4.045, 9.175, 6.612], [4.003, 1.796, 10.481], [6.815, 3.069, 7.621], [0.403, 8.743, 5.622], [2.076, 5.134, 7.982], [9.358, 0.05, 8.833], [3.682, 5.298, 8.204], [0.218, 3.483, 5.428], [10.279, 6.094, 5.739], [7.656, 1.917, 5.502], [3.964, 6.665, 11.08], [0.13, 6.376, 13.139], [9.108, 4.045, 11.022], [2.6, 1.419, 9.66], [0.621, 7.326, 6.362], [3.846, 5.641, 9.773], [3.607, 2.785, 11.7], [5.175, 9.605, 10.318], [6.607, 9.541, 11.044], [2.228, 7.192, 6.151], [9.227, 8.178, 10.611], [4.264, 2.882, 6.312], [7.805, 0.562, 6.366], [8.265, 0.832, 7.912], [1.1, 1.795, 10.22], [5.171, 2.559, 9.642], [6.914, 4.74, 9.793], [6.435, 10.212, 6.362], [4.238, 3.925, 7.57], [1.642, 5.866, 12.873], [4.31, 6.599, 7.45], [1.623, 4.476, 12.018], [3.308, 7.849, 7.16], [2.147, 3.019, 12.396], [1.061, 8.122, 9.048], [10.283, 0.911, 9.864], [7.058, 3.302, 6.05], [7.65, 10.01, 12.218], [2.51, 6.845, 11.815], [5.545, 3.432, 5.433], [0.199, 7.421, 7.946], [8.345, 0.942, 11.956], [9.43, 7.653, 18.764], [9.242, 5.704, 16.211], [3.994, 4.09, 20.838], [0.112, 4.093, 22.313], [8.105, 9.534, 15.638], [3.173, 10.793, 16.719], [5.41, 5.845, 20.356], [2.88, 5.84, 20.55], [2.554, 0.589, 22.361], [6.703, 3.557, 17.688], [6.658, 2.339, 21.939], [2.832, 5.838, 18.287], [8.131, 5.84, 20.551], [6.659, 9.339, 21.939], [1.273, 4.537, 18.257], [7.014, 5.466, 14.645], [1.587, 0.409, 18.033], [7.803, 7.589, 22.363], [5.363, 4.093, 22.311], [5.407, 2.343, 20.353], [3.193, 4.043, 15.368], [1.409, 9.338, 21.94], [1.854, 0.246, 15.238], [9.403, 3.78, 18.547], [1.408, 5.839, 21.941], [3.995, 7.59, 20.84], [10.07, 1.962, 16.678], [3.77, 5.685, 16.54], [1.408, 2.339, 21.939], [0.113, 0.593, 22.312], [1.278, 7.089, 17.833], [9.246, 4.09, 20.839], [9.245, 7.592, 20.839], [0.112, 7.595, 22.315], [0.158, 2.344, 20.355], [2.1, 2.799, 13.974], [9.457, 0.596, 18.714], [7.894, 1.784, 14.238], [5.132, 2.49, 18.218], [2.881, 9.339, 20.551], [6.773, 1.109, 18.572], [10.161, 5.913, 18.055], [7.804, 0.589, 22.362], [8.055, 3.235, 15.628], [8.907, 6.207, 14.22], [3.919, 4.023, 18.744], [2.553, 7.587, 22.363], [2.88, 2.342, 20.55], [4.261, 2.016, 16.477], [8.13, 9.341, 20.551], [0.608, 1.644, 14.961], [2.554, 4.089, 22.364], [4.286, 0.49, 18.64], [9.244, 0.591, 20.838], [4.011, 9.035, 16.361], [0.72, 2.554, 18.179], [1.822, 2.816, 16.433], [3.994, 0.591, 20.838], [5.362, 0.594, 22.312], [0.16, 5.845, 20.356], [8.131, 2.341, 20.549], [5.362, 7.593, 22.314], [0.096, 9.443, 18.25], [0.159, 9.343, 20.355], [9.766, 9.225, 16.549], [6.606, 8.986, 17.225], [6.659, 5.839, 21.94], [5.409, 9.343, 20.356], [4.048, 7.457, 18.702], [6.546, 6.261, 17.218], [7.804, 4.089, 22.363], [8.189, 2.112, 17.527], [5.961, 9.998, 18.607], [9.341, 2.786, 13.151], [7.399, 0.884, 16.07], [9.445, 0.516, 14.56], [6.924, 2.981, 12.544], [5.114, 7.502, 16.974], [6.036, 4.716, 13.118], [7.313, 4.837, 16.388], [4.773, 3.797, 14.28], [7.06, 10.218, 13.707], [2.377, 5.507, 14.26]]}, "run_times": ["melt and quench of 2 cells with the learned potential PET-MAD, 64 runs (155 atoms): 1,915 to 4,981 s each on 4 vCPUs (AMD EPYC, Intel Xeon).", "r²SCAN relaxation, 128 runs (155 atoms): 108 to 999 s each on 16 vCPUs (AMD EPYC, Intel Xeon).", "HSE06 single point, 4 runs (155 atoms): 549 to 798 s each on 16 vCPUs (AMD EPYC, Intel Xeon)."]}